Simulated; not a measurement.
{"step": "SiI2N(C(CH3)(NCH(CH3)2))(CH(CH3)2)* → SiIN(C(CH3)(NCH(CH3)2))(CH(CH3)2)* + I*", "face": "δ-Ni₂Si(100)", "about": "Part of a network of reactions for the thermal atomic layer deposition of Ni2Si on itself. The slab was cut from the crystal at rev-vdW-DF2's lattice (a = 5.016, b = 3.715, c = 7.040 Å), and is 6.9 Å thick, with its lowest 44% of atoms held and Ni outermost. In rev-vdW-DF2 it had the lowest surface energy, by only 1 to 3%, of 57 endings of 9 low-index faces that aren't polar, each in its smallest cell, at chemical potentials midway between those of the film's equilibria with its two neighbouring solids. In rev-vdW-DF2's tests of this slab with Cl, CO and an adatom, a finer k-mesh than the energies' moved an energy of adsorption by up to 0.007 eV (0.5%), a wider cell (where the site was the same) by 0.009 eV (0.7%), and more held layers by 0.07 eV (5.0%), where the percentages are of those energies' mean size. The film is taken to be this form of the crystal, though it may grow in another, or be amorphous.", "method": "Plane-wave PAW DFT in our DFT code. rev-vdW-DF2 made the structures and vibrations, from starts that learned potentials proposed, and r²SCAN+rVV10, optB88-vdW and RPBE are single points on those structures. optB88-vdW is close kin to rev-vdW-DF2, so their agreement shows little, and RPBE has no dispersion, so it binds large fragments too weakly. A star marks what is adsorbed. Each fragment is alone in its cell on a clean face, where a film that grows is crowded and rough. Energies are electronic, with no zero-point energy unless they say so. The slab is Ni72Si36, with its lowest 48 atoms held, in a cell of 1.57 nm² by 25 Å, with a dipole correction. Its k-mesh is 2×2 shifted for structures and 2×2 shifted for energies, which are extrapolated from a Gaussian smearing of 0.2 eV. Each energy had a search for lower electronic states. rev-vdW-DF2's also tested for a magnet, and the other methods have spin only where it found one. Wavenumbers are with the slab held still, so by the reduced mass the stretch of a bond to one of its atoms is too low, by up to about half where that atom is much the lighter. Reactants and products are each at their lowest found, and apart, from runs that aren't among those timed here. Atoms count as bonded within 1.22 times the sum of their covalent radii plus 0.1 Å, and hollows of different stacking aren't told apart.", "search": "The learned potential PET-MAD began 18 scans and 40 guesses with the bonds half made, and refined the lowest, which it also tried at 24 other places. Another learned potential climbed from 32 copies of the lowest tops. DFT tried 2 of the lowest paths, and a lower one may exist. Moves between sites and conformers are taken to be faster than the step. One calculator jumped between all these structures, which is the likely cause of any warning on its trajectory's energy.", "known_errors": ["Against 15 barriers of small molecules on Ru, Rh, Ir and NiAl, derived from measurements (three are those of functionals that match molecular beams, one of them RPBE), the mean absolute error was 0.41 eV (46% of the mean size) in rev-vdW-DF2, 0.50 (55%) in r²SCAN+rVV10, 0.35 (39%) in optB88-vdW and 0.16 (18%) in RPBE. On average rev-vdW-DF2 put the 7 from the gas 0.56 eV (77%) too low, the 5 splittings on the surface 0.29 eV (31%) too low and the 3 recombinations 0.28 eV (22%) too high. In rev-vdW-DF2, 29 differences between them of over 0.2 eV (0.87 on average) were 58% off, and 86% had the right sign. So rev-vdW-DF2 missed our pass mark (0.2 eV and 25%, with differences under 50% off and 85% right in sign). RPBE met it. Trends between faces are barely tested. No measured case had a halogen, a precursor or a large ligand, or was on Mo or a silicide.", "A random 162 steps were searched again on PET-MAD alone, about three times as hard and from another seed. In rev-vdW-DF2 its top was over 0.1 eV lower (about 14% of a typical barrier) in 24, and that much higher in 11. Only 10 of the lower ones were converged saddles that lead to the products, and those were at most 0.5 eV lower.", "As a test of the program alone, VASP made r²SCAN+rVV10 single points on the same structures for 1099 steps of smaller fragments without spin. Its barriers differed from our DFT code's by a mean 0.004 eV (0.6% of their mean size), and by at most 0.03."], "outcome": "The top is a saddle that was converged on DFT's forces, with a negative curvature along its mode. DFT relaxations from its two sides gave the structures before and after it. Those could stop at 0.05 eV/Å, so either may be a shelf and no true minimum.", "top_above_the_reactants_eV": {"r²SCAN+rVV10": 0.27, "optB88-vdW": 0.21, "RPBE": 0.25}, "reaction_energy_eV": {"rev-vdW-DF2": -1.25, "r²SCAN+rVV10": -1.4, "optB88-vdW": -1.12, "RPBE": -1.37, "range": "0.28 eV, 22% of their mean size (0.28 eV without RPBE)", "signs": "agree"}, "rates": {"about": "By transition-state theory, at kT/h over the highest in free energy of the top and the two sides, with no tunnelling, diffusion or count of equivalent paths. Where two fragments meet, a constant is per site, and is to be multiplied by both coverages. The adsorbate's atoms vibrate harmonically on a rigid slab, with imaginary modes and those under 50 cm⁻¹ raised to that, which understates the entropy of what is loosely bound.", "°C": [200, 300, 400], "forward": {"rev-vdW-DF2_zero_point_change_to_the_top_eV": -0.02, "rev-vdW-DF2_prefactor_over_the_top_at_300_°C_per_s": "1.8e+12", "log10_rate_constant_per_s": {"rev-vdW-DF2": [9.9, 10.3, 10.6], "r²SCAN+rVV10": [9.5, 10.0, 10.3], "optB88-vdW": [10.2, 10.5, 10.8], "RPBE": [9.7, 10.1, 10.5], "range": [0.7, 0.5, 0.5], "range_without_RPBE": [0.7, 0.5, 0.5]}}, "backward": {"rev-vdW-DF2_zero_point_change_to_the_top_eV": -0.05, "rev-vdW-DF2_prefactor_over_the_top_at_300_°C_per_s": "2.3e+12", "log10_rate_constant_per_s": {"rev-vdW-DF2": [-3.0, -0.3, 1.6], "r²SCAN+rVV10": [-4.9, -1.9, 0.3], "optB88-vdW": [-1.3, 1.1, 2.8], "RPBE": [-4.4, -1.5, 0.6], "range": [3.6, 3.0, 2.5], "range_without_RPBE": [3.6, 3.0, 2.5]}}}, "in_rev-vdW-DF2": {"apart": {"SiI2N(C(CH3)(NCH(CH3)2))(CH(CH3)2)*": "N to 1 Ni; Si to 1 Ni and 1 Si; I to 1 Ni (×2)", "SiIN(C(CH3)(NCH(CH3)2))(CH(CH3)2)*": "N to 1 Ni; Si to 3 Ni and 1 Si; I to 1 Ni", "I*": "I to 2 Ni"}, "along_the_path": {"before": {"eV_against_the_top_on_the_structures_mesh": -0.14, "parting_Si28–I29_Å": 2.74, "bonded": "N to 1 Ni; Si to 1 Ni and 1 Si; I to 1 Ni (×2)"}, "top": {"eV_against_the_top_on_the_structures_mesh": 0.0, "parting_Si28–I29_Å": 3.55, "bonded": "N to 1 Ni; Si to 1 Ni and 1 Si; I to 1 Ni (×2)"}, "after": {"eV_against_the_top_on_the_structures_mesh": -0.49, "parting_Si28–I29_Å": 4.5, "bonded": "N to 1 Ni; Si to 1 Ni and 1 Si; I to 2 Ni; I to 1 Ni"}}, "at_the_top": {"bonds_to_the_slab_Å": {"N6–Ni(s)": [2.03], "Si28–Ni(s)": [2.14], "Si28–Si(s)": [2.66], "I29–Ni(s)": [2.52], "I30–Ni(s)": [2.68]}, "own_bonds_Å": {"C1–C5": 1.52, "C5–N6": 1.31, "N6–C7": 1.5, "C7–C9": 1.52, "C7–C13": 1.53, "C5–N17": 1.42, "N17–C18": 1.5, "C18–C20": 1.52, "C18–C24": 1.53, "N17–Si28": 1.76, "Si28–I30": 2.65}, "bader_charge_e": -0.15, "bader_charges_e": {"C1": 0.01, "C5": 0.95, "N6": -1.06, "C7": 0.31, "C9": 0.01, "C13": 0.0, "N17": -1.42, "C18": 0.32, "C20": -0.01, "C24": 0.01, "Si28": 1.3, "I29": -0.41, "I30": -0.32}, "work_function_eV": {"clean": 4.96, "with_it": 4.04}, "d_band_centre_of_the_bonded_atoms_when_clean_eV": -1.49, "largest_move_of_a_slab_atom_Å": 0.4, "wavenumbers_cm-1": "47i 19 37 53 57 65 67 82 86 104 113 121 128 136 150 174 192 207 226 227 235 245 274 285 308 315 370 385 429 449 476 514 549 583 662 791 844 877 897 906 907 924 939 961 1000 1008 1084 1091 1109 1122 1150 1160 1220 1291 1304 1314 1316 1343 1347 1350 1355 1365 1401 1409 1417 1420 1424 1426 1430 1434 1442 1449 1504 2741 2882 2892 2903 2908 2941 2960 2972 2972 2983 2986 3000 3014 3016 3017 3021 3049", "structure_Å": "C1 0.00 0.00 4.39; H2 0.86 0.14 5.07; H3 -0.52 -0.91 4.70; H4 -0.68 0.84 4.55; C5 0.43 -0.12 2.94; N6 0.83 0.88 2.21; C7 0.87 2.20 2.93; H8 0.98 1.99 4.00; C9 2.08 3.04 2.56; H10 2.02 3.44 1.53; H11 3.01 2.45 2.63; H12 2.16 3.89 3.24; C13 -0.46 2.94 2.75; H14 -0.60 3.22 1.68; H15 -0.45 3.89 3.31; H16 -1.32 2.34 3.07; N17 0.41 -1.45 2.44; C18 1.32 -2.37 3.21; H19 0.96 -2.40 4.26; C20 1.25 -3.79 2.66; H21 1.90 -4.44 3.27; H22 0.23 -4.21 2.70; H23 1.61 -3.83 1.62; C24 2.75 -1.83 3.19; H25 3.41 -2.51 3.76; H26 2.83 -0.83 3.63; H27 3.12 -1.77 2.15; Si28 -0.89 -2.03 1.42; I29 -2.81 -4.79 2.57; I30 -3.02 -0.64 2.14; Ni(s) 1.27 0.91 0.23; Si(s) 0.22 -0.92 -0.73; Ni(s) -0.99 -2.88 -0.55; Ni(s) -2.41 -5.03 0.10; Ni(s) -4.09 -0.91 -0.30"}}, "notes": ["Whatever has over nine atoms other than H is in a wider cell than the rest. Each energy is taken against its own cell's clean slab."], "run_times": ["a search for a fragment's poses with the learned potential PET-MAD (138 atoms): 2,466 s on 16 vCPUs (Intel Xeon).", "a search for a step's saddles with the learned potential PET-MAD (138 atoms): 2,363 s on 16 vCPUs (AMD EPYC).", "rev-vdW-DF2 search for a saddle and its ends in our DFT code, with the learned potential PET-MAD choosing the steps, 2 runs (138 atoms): 289 to 4,178 s each on 16 vCPUs (AMD EPYC, Intel Xeon).", "rev-vdW-DF2 relaxation of a slab in our DFT code (108 atoms): 70 s on 16 vCPUs (AMD EPYC).", "rev-vdW-DF2 single point on a slab in our DFT code, with a search for lower electronic states, 3 runs (108 to 138 atoms): 65 to 739 s each on 16 vCPUs (AMD EPYC).", "r²SCAN+rVV10 single point on a slab in our DFT code, with a search for lower electronic states, 2 runs (108 to 138 atoms): 234 to 272 s each on 16 vCPUs (AMD EPYC).", "optB88-vdW single point on a slab in our DFT code, with a search for lower electronic states, 2 runs (108 to 138 atoms): 76 to 195 s each on 16 vCPUs (AMD EPYC, Intel Xeon).", "RPBE single point on a slab in our DFT code, with a search for lower electronic states, 2 runs (108 to 138 atoms): 49 to 70 s each on 16 vCPUs (AMD EPYC).", "searches for saddles and their ends with a learned potential, and not DFT (138 atoms): 35 s on one shared H100.", "rev-vdW-DF2 force constants of an adsorbate by finite differences in our DFT code, 5 runs (138 atoms): 1,000 to 2,643 s each on 16 vCPUs (AMD EPYC, Intel Xeon)."]}